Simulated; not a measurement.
{"material": "β-Al₀.₂₅In₀.₂₅Ga₁.₅O₃/β-Al₀.₅Ga₁.₅O₃ on β-Al₀.₂₅In₀.₂₅Ga₁.₅O₃(010)", "family": "junctions of β-Ga₂O₃'s alloys", "design": {"substrate": "beta-Al0.25In0.25Ga1.5O3", "face": "010", "first": "beta-Al0.25In0.25Ga1.5O3", "second": "beta-Al0.5Ga1.5O3"}, "junction": "β-Al₀.₂₅In₀.₂₅Ga₁.₅O₃/β-Al₀.₅Ga₁.₅O₃ on β-Al₀.₂₅In₀.₂₅Ga₁.₅O₃(010)", "structure": "β-gallia", "substrate": "β-Al₀.₂₅In₀.₂₅Ga₁.₅O₃", "face": "(010)", "method": {"program": "dft", "version": "0.2.0 for most permittivities and relaxations of superlattices", "settings": "PAW at 520 eV. Each layer is relaxed in r²SCAN as a strained bulk crystal. Its band edges are those of a dielectric-dependent hybrid, which is PBE0 with its share of exact exchange set once to the inverse of the layer's electronic permittivity in r²SCAN. r²SCAN adds the shifts from a finer k-mesh and from spin–orbit coupling. The potentials at the atoms of an r²SCAN superlattice line up the two layers, whose middles are held while the interfaces relax, and the barriers are the mean of its two interfaces'."}, "check_against_measurements": {"summary": "The barrier for electrons was compared with 10 measured junctions of β-(Al,Ga)₂O₃ on β-Ga₂O₃ (Bhuiyan et al., 2020, 2021 and 2023; Wakabayashi et al., 2018), each a valence offset from photoemission plus measured gaps, with up to 52% Al, which was rounded to eighths. Its mean error was 0.07 eV in a value and 0.12 eV in a change between two junctions, but nine of the ten come from one laboratory and are uncertain by 0.15 to 0.2 eV, and four are on (100), which isn't offered here since its calculated value depends by up to 0.2 eV on where the alloy's cell is cut. The barrier for holes, on which the type of alignment rests, failed its check, and the face's effect, alloys with In or more Al, other substrates and the gaps are unchecked.", "properties": {"barrier for electrons": {"bar": "met", "least_change_taken_as_resolved": "0.2 eV"}}, "failed": {"barrier for holes": "an error in a change of 0.133 eV, against a bar of 0.06 and 0.125 for predicting no change"}}, "warnings": "An alloy is one small ordered cell, the interfaces are undoped, and the atoms don't vibrate. Whether a layer could be grown, or would relax its strain, separate or take another structure, is untested.", "definitions": "The barrier for electrons is the second layer's conduction edge less the first's, and that for holes is the first's valence edge less the second's. Of the four methods, the last is the result, and the only one that the check against measurements speaks of. The substrate only sets the lattice in the plane. Strain is positive under tension, against a lattice that in an alloy is interpolated linearly between calculated ones.", "barriers_from_the_first_layer_into_the_second_eV": {"r²SCAN": {"electrons": 0.412, "holes": -0.149}, "HSE06": {"electrons": 0.412, "holes": -0.141}, "dielectric-dependent hybrid": {"electrons": 0.449, "holes": -0.078}, "that hybrid with spin–orbit coupling": {"electrons": 0.449, "holes": -0.078}}, "calculated_alignment": "between straddling and staggered, as one barrier is under 0.1 eV", "layers": [{"material": "β-Al₀.₂₅In₀.₂₅Ga₁.₅O₃", "is_an_ordered_model_of_an_alloy": true, "strains_along_the_cell_vectors_in_the_plane_percent": [0.0, 0.0], "principal_strains_in_the_plane_percent": [0.0, 0.0], "strain_along_the_growth_percent": -0.11, "mean_bonds_A": {"In–O": 2.138, "Ga–O": 2.009, "Al–O": 1.953, "Ga–O in tetrahedra": 1.846}, "electronic_permittivity_r2scan": 3.7, "share_of_exact_exchange": 0.27, "orbitals_of_the_edges_r2scan": {"valence": {"O 2p": 0.985, "Ga 3d": 0.011}, "conduction": {"O 2s": 0.303, "O 2p": 0.037, "In 5s": 0.122, "Ga 4s": 0.486, "Ga 4p": 0.013, "Al 3s": 0.038}}, "gap_eV": {"r²SCAN": 2.907, "HSE06": 4.023, "dielectric-dependent hybrid": 4.943, "that hybrid with spin–orbit coupling": 4.944}, "structure_before_relaxing_A": {"symbols": ["O", "O", "O", "O", "O", "O", "O", "O", "O", "O", "O", "O", "In", "Ga", "Ga", "Al", "Ga", "Ga", "Ga", "Ga"], "cell": [[5.838, 0.0, 0.0], [-2.859369, 12.045265, 0.0], [0.0, 0.0, 3.07]], "positions": [[0.170384, 1.987469, 0.0], [2.792123, 2.083831, 0.0], [0.082119, 5.974451, 0.0], [2.896512, 6.070814, 0.0], [0.186507, 9.961434, 0.0], [2.808247, 10.057796, 0.0], [4.326197, 0.048181, 1.535], [1.616192, 3.938802, 1.535], [4.237931, 4.035164, 1.535], [-1.259301, 8.010101, 1.535], [1.362438, 8.106463, 1.535], [-1.347566, 11.997084, 1.535], [3.032682, 4.09539, 0.0], [-0.054052, 7.949875, 0.0], [1.375633, 1.927242, 1.535], [1.602998, 10.118023, 1.535], [4.383867, 1.084074, 0.0], [-1.405236, 10.961191, 0.0], [0.024449, 4.938559, 1.535], [2.954182, 7.106706, 1.535]]}, "structure_after_relaxing_A": {"symbols": ["O", "O", "O", "O", "O", "O", "O", "O", "O", "O", "O", "O", "In", "Ga", "Ga", "Al", "Ga", "Ga", "Ga", "Ga"], "cell": [[5.838, 0.0, 0.0], [-2.859369, 12.045265, 0.0], [0.0, 0.0, 3.066602]], "positions": [[0.116045, 1.82715, 0.0], [2.734775, 1.92973, 0.0], [0.149248, 6.06958, 0.0], [2.947449, 6.262261, 0.0], [0.217657, 9.993503, 0.0], [2.738168, 10.078665, 0.0], [4.30809, -0.066874, 1.533301], [1.507021, 3.863717, 1.533301], [4.409213, 4.040103, 1.533301], [-1.200898, 8.090508, 1.533301], [1.393173, 8.232829, 1.533301], [-1.392263, 11.906532, 1.533301], [3.017743, 4.115413, 0.0], [0.001959, 8.01616, 0.0], [1.304704, 1.792245, 1.533301], [1.579164, 10.138457, 1.533301], [4.330613, 0.953373, 0.0], [-1.44043, 10.889695, 0.0], [0.070753, 5.041457, 1.533301], [2.994123, 7.278145, 1.533301]]}}, {"material": "β-Al₀.₅Ga₁.₅O₃", "is_an_ordered_model_of_an_alloy": true, "strains_along_the_cell_vectors_in_the_plane_percent": [1.34, 1.96], "principal_strains_in_the_plane_percent": [1.19, 2.33], "strain_along_the_growth_percent": -1.3, "mean_bonds_A": {"Al–O": 1.952, "Ga–O": 2.003, "Ga–O in tetrahedra": 1.854}, "electronic_permittivity_r2scan": 3.59, "share_of_exact_exchange": 0.279, "orbitals_of_the_edges_r2scan": {"valence": {"O 2p": 0.983, "Ga 4p": 0.006, "Ga 3d": 0.005}, "conduction": {"O 2s": 0.299, "O 2p": 0.047, "Al 3s": 0.075, "Ga 4s": 0.559, "Ga 4p": 0.019}}, "gap_eV": {"r²SCAN": 3.169, "HSE06": 4.293, "dielectric-dependent hybrid": 5.314, "that hybrid with spin–orbit coupling": 5.315}, "structure_before_relaxing_A": {"symbols": ["O", "O", "O", "O", "O", "O", "O", "O", "O", "O", "O", "O", "Al", "Al", "Ga", "Ga", "Ga", "Ga", "Ga", "Ga"], "cell": [[5.838, 0.0, 0.0], [-2.859369, 12.045265, 0.0], [0.0, 0.0, 2.975708]], "positions": [[0.170384, 1.987469, 0.0], [2.792123, 2.083831, 0.0], [0.082119, 5.974451, 0.0], [2.896512, 6.070814, 0.0], [0.186507, 9.961434, 0.0], [2.808247, 10.057796, 0.0], [4.326197, 0.048181, 1.487854], [1.616192, 3.938802, 1.487854], [4.237931, 4.035164, 1.487854], [-1.259301, 8.010101, 1.487854], [1.362438, 8.106463, 1.487854], [-1.347566, 11.997084, 1.487854], [3.032682, 4.09539, 0.0], [-0.054052, 7.949875, 0.0], [1.375633, 1.927242, 1.487854], [1.602998, 10.118023, 1.487854], [4.383867, 1.084074, 0.0], [-1.405236, 10.961191, 0.0], [0.024449, 4.938559, 1.487854], [2.954182, 7.106706, 1.487854]]}, "structure_after_relaxing_A": {"symbols": ["O", "O", "O", "O", "O", "O", "O", "O", "O", "O", "O", "O", "Al", "Al", "Ga", "Ga", "Ga", "Ga", "Ga", "Ga"], "cell": [[5.838, 0.0, 0.0], [-2.859369, 12.045265, 0.0], [0.0, 0.0, 2.967796]], "positions": [[0.173426, 1.991726, 0.0], [2.830229, 2.167219, 0.0], [0.079086, 6.0259, 0.0], [2.899545, 6.019365, -0.0], [0.148402, 9.878046, -0.0], [2.805205, 10.053539, -0.0], [4.317627, 0.030548, 1.483898], [1.643109, 3.97324, 1.483898], [4.195389, 4.10637, 1.483898], [-1.216758, 7.938895, 1.483898], [1.335522, 8.072025, 1.483898], [-1.338997, 12.014717, 1.483898], [3.016282, 4.144123, 0.0], [-0.037651, 7.901142, -0.0], [1.414937, 1.941729, 1.483898], [1.563693, 10.103535, 1.483898], [4.389538, 1.110153, 0.0], [-1.410907, 10.935112, -0.0], [0.01232, 4.942868, 1.483898], [2.96631, 7.102397, 1.483898]]}}], "superlattice": {"thicknesses_A": {"β-Al₀.₂₅In₀.₂₅Ga₁.₅O₃": 10.7, "β-Al₀.₅Ga₁.₅O₃": 10.4}, "atoms_held": [2, 5, 9, 12, 16, 19, 22, 25, 29, 32, 36, 39, 44, 47, 50, 53, 58, 61, 64, 67, 71, 74, 78, 81, 85, 88, 93, 96, 100, 103, 107, 110, 113, 116, 121, 124, 127, 130, 135, 138], "structure_before_relaxing_A": {"symbols": ["O", "O", "O", "O", "O", "O", "O", "O", "O", "O", "O", "O", "O", "O", "O", "O", "O", "O", "O", "O", "O", "O", "O", "O", "O", "O", "O", "O", "O", "O", "O", "O", "O", "O", "O", "O", "O", "O", "O", "O", "O", "O", "In", "In", "In", "In", "Ga", "Ga", "Ga", "Ga", "Ga", "Ga", "Al", "Al", "Al", "Al", "Ga", "Ga", "Ga", "Ga", "Ga", "Ga", "Ga", "Ga", "Ga", "Ga", "Ga", "Ga", "Ga", "Ga", "O", "O", "O", "O", "O", "O", "O", "O", "O", "O", "O", "O", "O", "O", "O", "O", "O", "O", "O", "O", "O", "O", "O", "O", "O", "O", "O", "O", "O", "O", "O", "O", "O", "O", "O", "O", "O", "O", "O", "O", "O", "O", "Al", "Al", "Al", "Al", "Al", "Al", "Al", "Ga", "Ga", "Ga", "Ga", "Ga", "Ga", "Ga", "Ga", "Ga", "Ga", "Ga", "Ga", "Ga", "Ga", "Ga", "Ga", "Ga", "Ga", "Ga", "Ga", "Ga"], "cell": [[5.838, 0.0, 0.0], [-2.859369, 12.045265, 0.0], [0.0, 0.0, 21.120393]], "positions": [[0.116045, 1.82715, 0.0], [0.116045, 1.82715, 3.066602], [0.116045, 1.82715, 6.133204], [0.116045, 1.82715, 9.199806], [2.734775, 1.92973, 3.066602], [2.734775, 1.92973, 6.133204], [2.734775, 1.92973, 9.199806], [0.149248, 6.06958, 0.0], [0.149248, 6.06958, 3.066602], [0.149248, 6.06958, 6.133204], [0.149248, 6.06958, 9.199806], [2.947449, 6.262261, 3.066602], [2.947449, 6.262261, 6.133204], [2.947449, 6.262261, 9.199806], [0.217657, 9.993503, 0.0], [0.217657, 9.993503, 3.066602], [0.217657, 9.993503, 6.133204], [0.217657, 9.993503, 9.199806], [2.738168, 10.078665, 3.066602], [2.738168, 10.078665, 6.133204], [2.738168, 10.078665, 9.199806], [1.448721, 11.978391, 1.533301], [1.448721, 11.978391, 4.599903], [1.448721, 11.978391, 7.666505], [1.507021, 3.863717, 1.533301], [1.507021, 3.863717, 4.599903], [1.507021, 3.863717, 7.666505], [1.507021, 3.863717, 10.733107], [4.409213, 4.040103, 1.533301], [4.409213, 4.040103, 4.599903], [4.409213, 4.040103, 7.666505], [-1.200898, 8.090508, 1.533301], [-1.200898, 8.090508, 4.599903], [-1.200898, 8.090508, 7.666505], [-1.200898, 8.090508, 10.733107], [1.393173, 8.232829, 1.533301], [1.393173, 8.232829, 4.599903], [1.393173, 8.232829, 7.666505], [-1.392263, 11.906532, 1.533301], [-1.392263, 11.906532, 4.599903], [-1.392263, 11.906532, 7.666505], [-1.392263, 11.906532, 10.733107], [3.017743, 4.115413, 0.0], [3.017743, 4.115413, 3.066602], [3.017743, 4.115413, 6.133204], [3.017743, 4.115413, 9.199806], [0.001959, 8.01616, 3.066602], [0.001959, 8.01616, 6.133204], [0.001959, 8.01616, 9.199806], [1.304704, 1.792245, 1.533301], [1.304704, 1.792245, 4.599903], [1.304704, 1.792245, 7.666505], [1.579164, 10.138457, 1.533301], [1.579164, 10.138457, 4.599903], [1.579164, 10.138457, 7.666505], [1.579164, 10.138457, 10.733107], [4.330613, 0.953373, 0.0], [4.330613, 0.953373, 3.066602], [4.330613, 0.953373, 6.133204], [4.330613, 0.953373, 9.199806], [-1.44043, 10.889695, 3.066602], [-1.44043, 10.889695, 6.133204], [-1.44043, 10.889695, 9.199806], [0.070753, 5.041457, 1.533301], [0.070753, 5.041457, 4.599903], [0.070753, 5.041457, 7.666505], [2.994123, 7.278145, 1.533301], [2.994123, 7.278145, 4.599903], [2.994123, 7.278145, 7.666505], [2.994123, 7.278145, 10.733107], [0.173426, 1.991726, 12.217005], [0.173426, 1.991726, 15.184801], [0.173426, 1.991726, 18.152597], [2.830229, 2.167219, 12.217005], [2.830229, 2.167219, 15.184801], [2.830229, 2.167219, 18.152597], [2.830229, 2.167219, 0.0], [0.079086, 6.0259, 12.217005], [0.079086, 6.0259, 15.184801], [0.079086, 6.0259, 18.152597], [2.899545, 6.019365, 12.217005], [2.899545, 6.019365, 15.184801], [2.899545, 6.019365, 18.152597], [2.899545, 6.019365, 0.0], [0.148402, 9.878046, 12.217005], [0.148402, 9.878046, 15.184801], [0.148402, 9.878046, 18.152597], [2.805205, 10.053539, 12.217005], [2.805205, 10.053539, 15.184801], [2.805205, 10.053539, 18.152597], [2.805205, 10.053539, 0.0], [4.317627, 0.030548, 10.733107], [4.317627, 0.030548, 13.700903], [4.317627, 0.030548, 16.668699], [4.317627, 0.030548, 19.636495], [1.643109, 3.97324, 13.700903], [1.643109, 3.97324, 16.668699], [1.643109, 3.97324, 19.636495], [4.195389, 4.10637, 10.733107], [4.195389, 4.10637, 13.700903], [4.195389, 4.10637, 16.668699], [4.195389, 4.10637, 19.636495], [-1.216758, 7.938895, 13.700903], [-1.216758, 7.938895, 16.668699], [-1.216758, 7.938895, 19.636495], [1.335522, 8.072025, 10.733107], [1.335522, 8.072025, 13.700903], [1.335522, 8.072025, 16.668699], [1.335522, 8.072025, 19.636495], [-1.338997, 12.014717, 13.700903], [-1.338997, 12.014717, 16.668699], [-1.338997, 12.014717, 19.636495], [3.016282, 4.144123, 12.217005], [3.016282, 4.144123, 15.184801], [3.016282, 4.144123, 18.152597], [-0.037651, 7.901142, 12.217005], [-0.037651, 7.901142, 15.184801], [-0.037651, 7.901142, 18.152597], [-0.037651, 7.901142, 0.0], [1.414937, 1.941729, 10.733107], [1.414937, 1.941729, 13.700903], [1.414937, 1.941729, 16.668699], [1.414937, 1.941729, 19.636495], [1.563693, 10.103535, 13.700903], [1.563693, 10.103535, 16.668699], [1.563693, 10.103535, 19.636495], [4.389538, 1.110153, 12.217005], [4.389538, 1.110153, 15.184801], [4.389538, 1.110153, 18.152597], [-1.410907, 10.935112, 12.217005], [-1.410907, 10.935112, 15.184801], [-1.410907, 10.935112, 18.152597], [-1.410907, 10.935112, 0.0], [0.01232, 4.942868, 10.733107], [0.01232, 4.942868, 13.700903], [0.01232, 4.942868, 16.668699], [0.01232, 4.942868, 19.636495], [2.96631, 7.102397, 13.700903], [2.96631, 7.102397, 16.668699], [2.96631, 7.102397, 19.636495]]}, "structure_after_relaxing_A": {"symbols": ["O", "O", "O", "O", "O", "O", "O", "O", "O", "O", "O", "O", "O", "O", "O", "O", "O", "O", "O", "O", "O", "O", "O", "O", "O", "O", "O", "O", "O", "O", "O", "O", "O", "O", "O", "O", "O", "O", "O", "O", "O", "O", "In", "In", "In", "In", "Ga", "Ga", "Ga", "Ga", "Ga", "Ga", "Al", "Al", "Al", "Al", "Ga", "Ga", "Ga", "Ga", "Ga", "Ga", "Ga", "Ga", "Ga", "Ga", "Ga", "Ga", "Ga", "Ga", "O", "O", "O", "O", "O", "O", "O", "O", "O", "O", "O", "O", "O", "O", "O", "O", "O", "O", "O", "O", "O", "O", "O", "O", "O", "O", "O", "O", "O", "O", "O", "O", "O", "O", "O", "O", "O", "O", "O", "O", "O", "O", "Al", "Al", "Al", "Al", "Al", "Al", "Al", "Ga", "Ga", "Ga", "Ga", "Ga", "Ga", "Ga", "Ga", "Ga", "Ga", "Ga", "Ga", "Ga", "Ga", "Ga", "Ga", "Ga", "Ga", "Ga", "Ga", "Ga"], "cell": [[5.838, 0.0, 0.0], [-2.859369, 12.045265, 0.0], [0.0, 0.0, 21.120393]], "positions": [[0.124775, 1.896229, 0.03522], [0.108922, 1.840938, 3.080649], [0.116045, 1.82715, 6.133204], [0.117497, 1.882599, 9.193494], [2.734625, 1.942122, 3.082076], [2.734775, 1.92973, 6.133204], [2.749759, 1.955067, 9.192802], [0.113694, 6.06918, 0.00652], [0.152029, 6.0637, 3.071162], [0.149248, 6.06958, 6.133204], [0.113193, 6.011161, 9.219128], [2.956384, 6.269375, 3.072661], [2.947449, 6.262261, 6.133204], [2.928224, 6.251581, 9.171196], [0.178413, 9.915163, 0.067749], [0.212793, 9.984987, 3.068079], [0.217657, 9.993503, 6.133204], [0.204599, 9.96994, 9.207354], [2.739074, 10.059853, 3.080621], [2.738168, 10.078665, 6.133204], [2.734913, 10.076166, 9.177757], [1.44335, 11.974126, 1.556904], [1.448721, 11.978391, 4.599903], [1.446223, 11.976287, 7.665091], [1.521766, 3.877204, 1.528853], [1.507021, 3.863717, 4.599903], [1.521182, 3.865776, 7.684959], [1.580359, 3.918925, 10.856805], [4.42036, 4.027494, 1.519518], [4.409213, 4.040103, 4.599903], [4.399136, 4.032518, 7.689899], [-1.168625, 8.045633, 1.490425], [-1.200898, 8.090508, 4.599903], [-1.198793, 8.080348, 7.675544], [-1.21054, 8.004501, 10.776464], [1.368696, 8.202527, 1.510752], [1.393173, 8.232829, 4.599903], [1.383596, 8.225242, 7.668632], [-1.388025, 11.934065, 1.565806], [-1.392263, 11.906532, 4.599903], [-1.392869, 11.919793, 7.659777], [-1.370208, 11.958323, 10.688532], [3.04454, 4.130736, -0.034882], [3.02597, 4.130524, 3.05766], [3.017743, 4.115413, 6.133204], [3.038398, 4.13255, 9.260895], [-0.004638, 8.000426, 3.055726], [0.001959, 8.01616, 6.133204], [-0.021525, 7.968509, 9.226371], [1.314184, 1.827013, 1.564377], [1.304704, 1.792245, 4.599903], [1.312723, 1.815225, 7.658256], [1.556728, 10.116856, 1.57411], [1.579164, 10.138457, 4.599903], [1.573718, 10.127817, 7.657533], [1.556348, 10.114474, 10.681518], [4.354697, 0.991171, 0.058721], [4.326903, 0.964353, 3.079858], [4.330613, 0.953373, 6.133204], [4.347574, 0.967041, 9.183468], [-1.446193, 10.88792, 3.075924], [-1.44043, 10.889695, 6.133204], [-1.443438, 10.896601, 9.183829], [0.07772, 5.04411, 1.533439], [0.070753, 5.041457, 4.599903], [0.071141, 5.025724, 7.662518], [2.998906, 7.295194, 1.545953], [2.994123, 7.278145, 4.599903], [2.989211, 7.281617, 7.659446], [2.973087, 7.192283, 10.743088], [0.163813, 1.911714, 12.204831], [0.173426, 1.991726, 15.184801], [0.174249, 1.929468, 18.151303], [2.820817, 2.128735, 12.2168], [2.830229, 2.167219, 15.184801], [2.818756, 2.142097, 18.156149], [2.748884, 1.95995, 0.042647], [0.10803, 6.082811, 12.230981], [0.079086, 6.0259, 15.184801], [0.105697, 6.077353, 18.123425], [2.898809, 6.03756, 12.189745], [2.899545, 6.019365, 15.184801], [2.905199, 6.045072, 18.180061], [2.927499, 6.234744, 0.060678], [0.16852, 9.903946, 12.176169], [0.148402, 9.878046, 15.184801], [0.15408, 9.88715, 18.143417], [2.764498, 10.069086, 12.138341], [2.805205, 10.053539, 15.184801], [2.804493, 10.035828, 18.166124], [2.764677, 10.061297, 0.109571], [4.302606, -0.052443, 10.713644], [4.31175, 0.023267, 13.703788], [4.317627, 0.030548, 16.668699], [4.306404, -0.000752, 19.639869], [1.641837, 3.971219, 13.70798], [1.643109, 3.97324, 16.668699], [1.581863, 3.932544, 19.504205], [4.295726, 4.079257, 10.931805], [4.198904, 4.119378, 13.733011], [4.195389, 4.10637, 16.668699], [4.311182, 4.083364, 19.433455], [-1.219058, 7.958107, 13.704838], [-1.216758, 7.938895, 16.668699], [-1.183756, 7.998405, 19.637236], [1.369933, 8.174718, 10.7549], [1.342873, 8.087854, 13.701581], [1.335522, 8.072025, 16.668699], [1.341727, 8.11727, 19.645658], [-1.348824, 11.984391, 13.681411], [-1.338997, 12.014717, 16.668699], [-1.369901, 11.949623, 19.666477], [3.008803, 4.124343, 12.283612], [3.016282, 4.144123, 15.184801], [3.008293, 4.137217, 18.097519], [-0.016091, 7.954707, 12.23635], [-0.037651, 7.901142, 15.184801], [-0.0259, 7.939457, 18.136624], [-0.000151, 7.973016, 0.003074], [1.358104, 1.857943, 10.698824], [1.407091, 1.906687, 13.68681], [1.414937, 1.941729, 16.668699], [1.363944, 1.861302, 19.653516], [1.573563, 10.115759, 13.680557], [1.563693, 10.103535, 16.668699], [1.578412, 10.115136, 19.673945], [4.366487, 1.059748, 12.186593], [4.389538, 1.110153, 15.184801], [4.37314, 1.095911, 18.162097], [-1.427844, 10.904367, 12.188553], [-1.410907, 10.935112, 15.184801], [-1.414326, 10.922895, 18.149998], [-1.426616, 10.894758, 0.054848], [0.041087, 4.985703, 10.765364], [0.014871, 4.958083, 13.693297], [0.01232, 4.942868, 16.668699], [0.047949, 5.008071, 19.602122], [2.970145, 7.103443, 13.694944], [2.96631, 7.102397, 16.668699], [2.991463, 7.19534, 19.626461]]}}, "run_times": ["r²SCAN relaxation of a strained layer in the DFT code, 2 runs (20 atoms): 31 to 59 s each on 16 vCPUs (AMD EPYC, Intel Xeon).", "r²SCAN bands and permittivity of a strained layer in the DFT code, 2 runs (20 atoms): 86 to 89 s each on 16 vCPUs (AMD EPYC, Intel Xeon).", "r²SCAN, HSE06, dielectric-dependent hybrid and spin–orbit levels of a strained layer in the DFT code, 2 runs (20 atoms): 73 to 95 s each on 16 vCPUs (AMD EPYC).", "r²SCAN relaxation of the superlattice (140 atoms): 183 s on 16 vCPUs (Intel Xeon)."]}